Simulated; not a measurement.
{"formula": "MnO", "space_group": "Fm-3m", "property": "the optical frequencies, with the atoms that move in each", "method": {"name": "lattice dynamics at Γ, starting from the crystal as relaxed in PBE0", "program": "our DFT code", "run_in": "PBE0", "as_run": ["Our DFT code calculated the vibrations at Γ by perturbation theory in PBE0, for the relaxed crystal, in its magnetic order and averaged over that order's domains."], "in_general": "The harmonic frequencies at the zone centre of the primitive cell are calculated in the ground state's own method and magnetic order, for a metal or an insulator. They leave out the longitudinal shift, anharmonicity and the rest of the zone, so they can't show that a crystal is stable. Against 15 or more crystals' measurements, r²SCAN's and HSE06's highest frequency was typically 2 or 3% off, more if soft. Our DFT code gives the force constants, or VASP the forces on displaced atoms, from which our own scripts take them. The scripts impose the crystal's symmetry and the acoustic sum rule, and find the modes."}, "structure": {"cell": {"a": 4.429}, "sites": [["Mn", "4a", 0, 0, 0], ["O", "4b", 0.5, 0.5, 0.5]], "relaxed_in": "PBE0", "starting_structure": "a measured one from the Crystallography Open Database"}, "values": {"lowest_optical_vibration_at_Γ_in_cm⁻¹": 247, "highest_vibration_at_Γ_without_the_longitudinal_shift_in_cm⁻¹": 247}, "notes_on_the_results": {"notes": ["Our DFT code calculated the vibrations at Γ by perturbation theory in PBE0, for the relaxed crystal, in its magnetic order and averaged over that order's domains.", "Optical vibrations at Γ in cm⁻¹: 247 (×3). Its kinetic energy is 77% O and 23% Mn. In a polar crystal these are the transverse frequencies.", "Each element's frequency in cm⁻¹, if one of its atoms moved in every primitive cell, all in step, with the other atoms held, as a root mean square over sites and directions: Mn 117 and O 217. That leaves out the forces between an atom and its own copies, the nearest 3.1 Å away, so an atom that moved alone could be far faster. The root mean square of all the frequencies at Γ, with the three acoustic ones as zero, is 175 cm⁻¹."]}, "run_times": {"this_calculation": ["Our DFT code, PBE0 DFPT Γ-point phonons with their ground state (4 atoms, 432 k-points, spin-polarised): 6.9 min on 16 vCPUs (AMD EPYC)."]}}